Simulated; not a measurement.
{"formula": "KFe3(CO3)4", "space_group": "C2", "property": "refractive index and optical absorption", "method": {"name": "r²SCAN+U by independent particles, moved to HSE06's gap, without excitons, local fields, phonons or spin–orbit coupling", "program": "dft", "known_error": "We have no test on magnets, and in our tests on 54 other crystals with direct gaps over 1.2 eV, it missed the refractive index measured below the gap by 3% on average."}, "notes": ["In a magnet one shift for all transitions is crude, and those within an ion's own shell, which colour many such crystals, are missing.", "HSE06 can hold up moments and open a false gap in a compound that is really a metal, as many with one d electron or a mixed valence are.", "The onsets share the error of HSE06's gap. In our tests on 44 magnetic insulators of 3d metals, HSE06 missed the measured gap, mostly an edge of absorption, by 0.7 eV on average, and was usually too wide.", "The remaining notes are on the crystal's structure and ground state.", "In our tests on oxides, the gap in r²SCAN with a U missed measured ones by 0.5 eV on average, and was about as often too wide as too narrow.", "r²SCAN+U can choose the wrong magnetic order, or give one to a crystal that really has none.", "With a U, an order of the d orbitals can distort a crystal far more than it really does."], "caution": "The crystal's structure or ground state is in some doubt; see the notes after the results.", "values": {"refractive_index_at_long_wavelengths": 1.86, "electronic_permittivity": 3.45, "refractive_index_at_589_nm": 1.87, "refractive_index_at_589_nm_by_polarisation": {"at 43° from a": 1.78, "at 23° from c": 1.85, "along b": 1.97}, "birefringence_at_long_wavelengths": 0.238, "birefringence_at_589_nm": 0.186, "abbe_number": null, "onset_of_direct_absorption_at_1_per_μm_eV": 1.12, "onset_above_band_gap_eV": 0.09, "onset_of_direct_absorption_at_10_per_μm_eV": 3.16, "direct_absorption_at_589_nm_per_μm": 0, "efficiency_of_an_ideal_solar_cell_0.5_μm_thick_by_direct_absorption_percent": 14.0}, "structure": {"cell": {"a": 7.867, "b": 9.451, "c": 6.182, "beta": 109.65}, "sites": [["K", "2a", 0, 0, 0], ["Fe", "2a", 0, 0.4395, 0], ["Fe", "4c", 0.2272, 0.7556, 0.5428], ["C", "2b", 0, 0.0239, 0.5], ["C", "2b", 0, 0.478, 0.5], ["C", "4c", 0.2231, 0.7134, 0.0449], ["O", "2b", 0, 0.6111, 0.5], ["O", "2b", 0, 0.8851, 0.5], ["O", "4c", 0.0515, 0.407, 0.352], ["O", "4c", 0.1104, 0.0864, 0.4234], ["O", "4c", 0.1848, 0.5807, 0.0069], ["O", "4c", 0.1872, 0.7833, 0.1954], ["O", "4c", 0.1932, 0.274, 0.0824]], "relaxed_in": "r²SCAN+U (U = 2.5 eV on Fe)", "starting_structure": "a calculated one from the Alexandria database"}, "ground_state": {"method": "r²SCAN+U", "program": "dft", "energy_above_hull_meV_per_atom": 35, "magnetic_order": "antiferromagnetic"}, "notes_on_the_results": {"notes": ["Every transition is moved up by 0.46 eV, which makes the least direct gap 1.06 eV, as in HSE06. The band gap in HSE06 is 1.03 eV, and without phonons nothing is absorbed between the two.", "The transition across r²SCAN+U's least direct gap is forbidden or nearly so: its Kane energy 2|p|²/m is under 0.01 eV. No transition at that point up to 3.0 eV higher has a mean Kane energy of 1 eV.", "Some polarisation reaches 1 per μm at 1.11 eV, and each has done so by 2.31 eV. But they don't all reach it at once until 2.58 eV.", "Up to 8 eV, the mean ε₂, smoothed by 0.1 eV, has 5 peaks, of which the lowest in energy and the most prominent are 0.35 at 1.2 eV, 0.43 at 1.8 eV, 0.99 at 3.3 eV and 1.3 at 3.9 eV.", "The mean index rises by 0.0200 from 656 to 486 nm, for an Abbe number of 43.4, which doesn't count, since the crystal absorbs at or near those wavelengths.", "Sunlight (AM1.5G) offers 46.6 mA/cm² above the band gap of 1.03 eV, of which a film 500 nm thick on a mirror, with no reflection at its front, absorbs 21.1. With only the radiative loss of a perfect absorber with that gap, a film's efficiency would be 14.0%.", "The remaining notes are on the crystal's structure and ground state.", "The crystal's relaxation began in space group R32 with 20 atoms in the primitive cell, and didn't keep that symmetry."]}, "run_times": {"this_property": ["HSE06 single point with band energies, 2 runs (40 atoms, 18 k-points, bands at 5 k-points, spin-polarised): 6.0 to 8.8 min each on 16 vCPUs (Intel Xeon).", "PBEsol+U single point, 2 runs (40 atoms, 9 k-points, spin-polarised): 20 to 50 s each on 4 vCPUs (Intel Xeon).", "PBEsol+U search for the lowest filling of the orbitals (40 atoms, 9 k-points, spin-polarised, light settings): 2.8 min on 4 vCPUs (Intel Xeon).", "r²SCAN+U single point with independent-particle optics (40 atoms, 96 k-points, 277 bands, k·p interpolation between the k-points, spin-polarised): 5.6 min on 16 vCPUs (Intel Xeon).", "r²SCAN+U single point with independent-particle optics (40 atoms, 96 k-points, 1 k-point for the optics, 79 empty bands, spin-polarised): 11 min on 16 vCPUs (Intel Xeon).", "Together these used 8.7 vCPU-hours."]}}